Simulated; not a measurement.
{"formula": "FeCo6", "space_group": "I4/mmm", "property": "magnetocrystalline anisotropy and orbital moments", "method": {"name": "r²SCAN with spin–orbit coupling, in the projected form, by second variation, summed by tetrahedra", "program": "dft", "known_error": "On 20 ferromagnetic metals in our tests, given their measured structures and orders, it had the measured easy direction for 16 and the anisotropy constant within a factor of two for 10, but another order can reverse its sign. r²SCAN has no unique form for spins that can tilt. On 60 random magnets with small cells, in the DFT code but with smearing, older PAW data and coarser k-meshes, the spin–orbit part in its multicollinear form, which we trust less, differed from the projected form's by a median of 21%, and had the other sign for 6. In the projected form, second variation came within 10% of self-consistent runs for 56 of the 58 of those that had both."}, "notes": ["The anisotropy is for 0 K, and includes the dipolar energy. We haven't tested the orbital moments against measurements.", "An element's sites are numbered as they come in the structure.", "The remaining notes are on the crystal's structure and ground state.", "r²SCAN puts the magnetic metals Cr, Fe and Co too low in energy beside many of their compounds, so one that has been made can seem unstable, most of all where that element is among its competing phases.", "r²SCAN can give a metal moments that are too large, or that the real one lacks, and can choose the wrong order."], "structure": {"cell": {"a": 2.808, "c": 19.703}, "sites": [["Fe", "2a", 0, 0, 0], ["Co", "4e", 0, 0, 0.1444], ["Co", "4e", 0, 0, 0.2855], ["Co", "4e", 0, 0, 0.428]], "relaxed_in": "r²SCAN", "starting_structure": "a calculated one from the Alexandria database"}, "values": {"anisotropy_constant_MJ_per_m3": -0.21, "anisotropy_energy_meV_per_magnetic_atom": -0.014, "easy_plane_at_right_angles_to": "c", "direction_is_clear_of_the_k_point_error": true, "field_that_turns_it_out_of_the_plane_T": 0.24, "spin_magnetisation_T": 2.15, "orbital_moments_μB": {"spins along c": {"Fe": 0.052, "Co1": 0.076, "Co2": 0.069, "Co3": 0.064}, "spins along a": {"Fe": 0.052, "Co1": 0.077, "Co2": 0.07, "Co3": 0.067}}}, "ground_state": {"method": "r²SCAN", "program": "dft", "energy_above_hull_meV_per_atom": 3, "magnetic_order": "ferromagnetic"}, "notes_on_the_results": {"notes": ["Spin–orbit coupling is added to the collinear state by second variation. In r²SCAN the spin moments within atomic spheres are Fe 3.00, Co1 2.04, Co2 2.05, Co3 1.97 μB. The magnetic atoms are taken to be those of Fe, Co1, Co2 and Co3.", "The spins lie in the plane at right angles to c. Along c they cost 0.0142 meV per magnetic atom more, so K = −0.206 MJ/m³, to within about 0.045 from the k-points and how they are summed.", "In meV per magnetic atom, the energy along a less that along c is made of −0.0191 from spin–orbit coupling in second variation with smearing, +0.0063 from removing the smearing and −0.0014 from the dipolar fields between the atoms (without a sample's shape). Half the change in each element's spin–orbit energy is Fe +0.0002, Co −0.0192. That splits what two elements cause together equally between them, and would add up to the first part if second order were exact.", "Orbital moments are means over a site's atoms, projected on orthogonalised (Löwdin) atomic orbitals, in second variation, and positive where parallel to the atom's spin.", "As a magnet it has no easy axis, and so no magnetic hardness.", "The dipolar part is summed over the spin density of the run without spin–orbit coupling. It leaves out each atom's field on itself, taking an atom to be all the points that lie nearest to it. With touching spheres as the atoms, it would be −0.0013 meV per magnetic atom, in place of −0.0014.", "In its projected form, r²SCAN sees the spin density only along the direction that is being tested, so a tilt of the spins away from that direction has no exchange field.", "The finest k-mesh has 5,400 points. The directions' energies are summed on it by tetrahedra, which have no smearing but converge more slowly with the k-mesh. The density, the spin and orbital moments and the elements' shares have a Gaussian smearing of 0.1 eV. The PAW data and the cutoff, of 561 eV, are the defaults of the DFT code."]}, "run_times": {"this_property": ["r²SCAN single point (7 atoms, 675 k-points, spin-polarised): 22 s on 4 vCPUs (Intel Xeon).", "NumPy and SciPy, dipolar sum over the spin density: 4 s on 4 vCPUs (Intel Xeon).", "r²SCAN single point with force-theorem magnetic anisotropy, continued from the converged state (7 atoms, 675 k-points, 5,400-point k-mesh for the non-self-consistent bands, spin-polarised): 3.4 min on 4 vCPUs (Intel Xeon).", "Together these used 15 vCPU-minutes."]}}